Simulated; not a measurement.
{"formula": "LiBO2", "space_group": "I-42d", "property": "point defect", "of": {"defect": "C on O's site"}, "method": {"name": "DD-RSH-CAM supercell at one k-point, with the atoms held where r²SCAN left them after a search in PBEsol, and corrected for its size", "program": "VASP 6.6.1, with our DFT code for the band gap and the permittivities, and pydefect 0.10.1 for the correction", "known_error": "Four deep acceptors' levels were 0.4 to 1.2 eV deeper than measured."}, "notes": ["Charges from +4 to −2 were calculated, in a supercell of 128 atoms whose images lie 10.6 Å apart. There, at one mean-value k-point, away from Γ, VASP relaxed 22 defect structures with PBEsol, and then, with r²SCAN, the best at each charge that the defect held. A relaxation stops, often at its first step in the second functional, once it is predicted to gain under 4 meV more in the first or 8 meV in the second, and that gain is counted. One that runs out of steps may have up to 50 meV left. The size correction (after Kumagai and Oba) uses a static permittivity of 6.5 to 9.9 by axis.", "In our tests on nine oxides of Zn, Cd or main-group metals, DD-RSH-CAM's gap was always wider than the measured one, by 0.7 eV on average. So this gap may be too wide, and levels may lie nearer one edge or both than is given.", "The remaining notes are on the crystal's structure and ground state.", "The measured crystal that matches it was made under high pressure, and may be only metastable at normal pressure.", "The gap in r²SCAN is typically 20 to 30% too narrow, by our tests."], "caution": "Some of these results are doubtful; see the notes after them.", "values": {"host_band_gap_eV": 11.69, "stable_charges": null, "transition_levels": [{"charges": "+4/+2", "above_valence_band_eV": 3.08, "below_conduction_band_eV": 8.61}, {"charges": "+2/+1", "above_valence_band_eV": 3.94, "below_conduction_band_eV": 7.75}, {"charges": "+1/-1", "above_valence_band_eV": null, "below_conduction_band_eV": null}, {"charges": "-1/-2", "above_valence_band_eV": 7.96, "below_conduction_band_eV": 3.73}]}, "structure": {"cell": {"a": 4.177, "c": 6.535}, "sites": [["Li", "4a", 0, 0, 0], ["B", "4b", 0, 0, 0.5], ["O", "8d", 0.3412, 0.25, 0.125]], "relaxed_in": "r²SCAN", "starting_structure": "a measured one from the Crystallography Open Database"}, "ground_state": {"method": "r²SCAN", "program": "our DFT code", "energy_above_hull_meV_per_atom": 0, "magnetic_order": "none"}, "notes_on_the_results": {"notes": ["VASP then ran DD-RSH-CAM on seven of the defect's structures and on the perfect cell, with the atoms held. Those are the states that were stable in r²SCAN or might become so, and the hybrid hasn't tested any other charge. The valence-band top is the perfect cell's highest level, moved by r²SCAN's step from its k-point to the true top, and the gap of 11.7 eV is DD-RSH-CAM's by our DFT code. DD-RSH-CAM's share of exact exchange falls from 100% at short range to 36% at long range, which is the inverse of the crystal's electronic permittivity, and is half way between at 0.3 Å.", "The study in r²SCAN has these doubts. The closed shell at a charge of 0 came out unstable beside a stable open one, from whose structure it wasn't started. So a lower form or spin of it may have been missed, and its energy and levels aren't settled. That charge may be the lowest in mid-gap, so the energy there isn't settled. The hybrid ran only on its structures, so a level beside a charge of 0 isn't settled here either.", "As the Fermi level rises through the gap, the defect's charge seems to go from +4 to +2, then +1, then −1, then −2. (+4/+2) lies 3.08 eV above the valence-band top and 8.61 eV below the conduction-band bottom. It takes more than one electron at once (negative U), and there the charge +3 lies 0.12 eV higher. (+2/+1) lies 3.94 eV above the valence-band top and 7.75 eV below the conduction-band bottom. (+1/−1) isn't settled, and came out 5.56 eV above the valence-band top and 6.13 eV below the conduction-band bottom. It takes more than one electron at once (negative U), and there the charge 0 lies 0.26 eV higher. (−1/−2) lies 7.96 eV above the valence-band top and 3.73 eV below the conduction-band bottom.", "Counting from the valence-band top, the study from r²SCAN's energies, in HSE06's gap of 9.2 eV, has (+4/+2) at 1.43 eV; (+2/+1) at 2.39 eV; (+1/−1) at 3.93 eV; (−1/−2) at 6.29 eV. That puts (+4/+2) 7.79 eV, (+2/+1) 6.82 eV, (+1/−1) 5.28 eV and (−1/−2) 2.92 eV below HSE06's conduction-band bottom. Not all of that study's levels are settled.", "At a charge of −2, it has 2 B at 1.48 Å and 2 Li at 1.95 Å, where O had 2 B at 1.48 Å and 2 Li at 1.95 Å. At a charge of −1, with one unpaired electron and 64% of the atoms' spin on one C, it has 2 B at 1.53 Å and 2 Li at 1.99 Å, where O had 2 B at 1.48 Å and 2 Li at 1.95 Å. At a charge of +1, with one unpaired electron and 66% of the atoms' spin on one C, it has 1 O at 1.47 Å and 2 B at 1.54 to 1.58 Å, where O had 2 B at 1.48 Å and 2 Li at 1.95 Å (of which 2 Li are now 2.15 to 2.20 Å away), and lies 0.3 Å off the site. At a charge of +2, it has 1 O at 1.32 Å and 2 B at 1.55 to 1.62 Å, where O had 2 B at 1.48 Å and 2 Li at 1.95 Å (of which 2 Li are now 2.39 to 2.43 Å away), and lies 0.4 Å off the site, and one O atom has moved 0.7 Å towards the defect's site. At a charge of +4, it has 2 O at 1.24 to 1.33 Å and 1 B at 1.55 Å, where O had 2 B at 1.48 Å and 2 Li at 1.95 Å (of which 2 Li are now 2.77 to 3.51 Å away and 1 B is now 2.37 Å away), and lies 1.4 Å off the site, and one O atom has moved 0.8 Å towards the defect's site.", "At a charge of +4, DD-RSH-CAM leaves a force of 1.7 eV/Å, net of any in the perfect cell, on an atom, so that state might gain up to some tenths of an eV by relaxing.", "No charge more positive than +4 was calculated, though it may reach one, so a level may be missing. Only the nearest neighbours are listed, so longer bonds may be left out."]}, "run_times": {"this_property": ["Our DFT code, r²SCAN DFPT permittivity and Born charges with their ground state (8 atoms, 144 k-points, further k-points of its own for the field's response): 8 s on 4 vCPUs (AMD EPYC).", "Our DFT code, RPA@r²SCAN dielectric matrix at one q-point with its ground state (8 atoms, 2×2×2 k-mesh, 512 empty bands, 150 eV screening cutoff): 4 s on 4 vCPUs (Intel Xeon).", "Our DFT code, DD-RSH-CAM single point (8 atoms, 5×5×5 k-mesh): 8 s on 16 vCPUs (Intel Xeon).", "Our DFT code, DD-RSH-CAM's screened stand-in single point with band energies (8 atoms, 5×5×5 k-mesh, bands at 3 k-points): 24 s on 16 vCPUs (Intel Xeon).", "Our DFT code, r²SCAN single point (8 atoms, 144 k-points): 5 s on 4 vCPUs (AMD EPYC).", "Our DFT code, HSE06 single point with band energies (8 atoms, 5×5×5 k-mesh, bands at 3 k-points): 12 s on 16 vCPUs (AMD EPYC).", "Our DFT code, r²SCAN single point with band energies (8 atoms, 7×7×7 k-mesh, bands at 4 k-points): 5 s on 4 vCPUs (AMD EPYC).", "Our DFT code, r²SCAN DFPT Γ-point phonons, permittivity and Born charges with their ground state (8 atoms, 144 k-points, further k-points of its own for the field's response): 16 s on 4 vCPUs (AMD EPYC).", "pydefect, finite-size charge corrections, 31 runs: 2 to 3 s each on 4 vCPUs (AMD EPYC), summing to 69 s.", "Its runs, timed or not, include those on the perfect crystal, and the semilocal search for the defect's structures."]}}